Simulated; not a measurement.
{"step": "(EtCp)* → cyclo[C(CHCH3)CHCHCHCH]* + H*", "abbreviations": {"EtCp": "ethylcyclopentadienyl, C7H9"}, "face": "Rh(100)", "about": "Part of a network of reactions for the thermal atomic layer deposition of Rh on itself. The slab was cut from the crystal at rev-vdW-DF2's lattice (a = 3.811 Å), and is 7.6 Å thick, with its lowest 60% of atoms held. In rev-vdW-DF2 its surface energy is 14% above that of the lowest face that was tried, (111). In rev-vdW-DF2's tests of this slab with Cl, CO and an adatom, a finer k-mesh than the energies' moved an energy of adsorption by up to 0.01 eV (0.6%), a wider cell (where the site was the same) by 0.007 eV (0.4%), and more held layers by 0.02 eV (1.1%), where the percentages are of those energies' mean size.", "method": "Plane-wave PAW DFT in our DFT code. rev-vdW-DF2 made the structures and vibrations, from starts that learned potentials proposed, and r²SCAN+rVV10, optB88-vdW and RPBE are single points on those structures. optB88-vdW is close kin to rev-vdW-DF2, so their agreement shows little, and RPBE has no dispersion, so it binds large fragments too weakly. A star marks what is adsorbed. Each fragment is alone in its cell on a clean face, where a film that grows is crowded and rough. Energies are electronic, with no zero-point energy unless they say so. The slab is Rh80, with its lowest 48 atoms held, in a cell of 1.16 nm² by 25 Å, with a dipole correction. Its k-mesh is 2×2 shifted for structures and 3×3 for energies, which are extrapolated from a Gaussian smearing of 0.2 eV. Each energy had a search for lower electronic states. rev-vdW-DF2's also tested for a magnet, and the other methods have spin only where it found one. Wavenumbers are with the slab held still, so by the reduced mass the stretch of a bond to one of its atoms is too low, by up to about half where that atom is much the lighter. Reactants and products are each at their lowest found, and apart, from runs that aren't among those timed here. Atoms count as bonded within 1.22 times the sum of their covalent radii plus 0.1 Å, and hollows of different stacking aren't told apart.", "search": "The learned potential PET-MAD began 18 scans and 40 guesses with the bonds half made, and refined the lowest, which it also tried at 24 other places. Another learned potential climbed from 32 copies of the lowest tops. DFT tried 2 of the lowest paths, and a lower one may exist. Moves between sites and conformers are taken to be faster than the step. One calculator jumped between all these structures, which is the likely cause of any warning on its trajectory's energy.", "known_errors": ["Against 15 barriers of small molecules on Ru, Rh, Ir and NiAl, derived from measurements (three are those of functionals that match molecular beams, one of them RPBE), the mean absolute error was 0.41 eV (46% of the mean size) in rev-vdW-DF2, 0.50 (55%) in r²SCAN+rVV10, 0.35 (39%) in optB88-vdW and 0.16 (18%) in RPBE. On average rev-vdW-DF2 put the 7 from the gas 0.56 eV (77%) too low, the 5 splittings on the surface 0.29 eV (31%) too low and the 3 recombinations 0.28 eV (22%) too high. In rev-vdW-DF2, 29 differences between them of over 0.2 eV (0.87 on average) were 58% off, and 86% had the right sign. So rev-vdW-DF2 missed our pass mark (0.2 eV and 25%, with differences under 50% off and 85% right in sign). RPBE met it. Trends between faces are barely tested. No measured case had a halogen, a precursor or a large ligand, or was on Mo or a silicide.", "A random 162 steps were searched again on PET-MAD alone, about three times as hard and from another seed. In rev-vdW-DF2 its top was over 0.1 eV lower (about 14% of a typical barrier) in 24, and that much higher in 11. Only 10 of the lower ones were converged saddles that lead to the products, and those were at most 0.5 eV lower.", "As a test of the program alone, VASP made r²SCAN+rVV10 single points on the same structures for 1099 steps of smaller fragments without spin. Its barriers differed from our DFT code's by a mean 0.004 eV (0.6% of their mean size), and by at most 0.03."], "outcome": "The top is a saddle that was converged on DFT's forces, with a negative curvature along its mode. DFT relaxations from its two sides gave the structures before and after it. Those could stop at 0.05 eV/Å, so either may be a shelf and no true minimum.", "top_above_the_reactants_eV": {"rev-vdW-DF2": 0.23, "r²SCAN+rVV10": 0.17, "optB88-vdW": 0.3, "RPBE": 0.46, "range": "0.29 eV, 100% of their mean size (0.13 eV without RPBE)"}, "reaction_energy_eV": {"rev-vdW-DF2": -0.44, "r²SCAN+rVV10": -0.57, "optB88-vdW": -0.4, "RPBE": -0.15, "range": "0.42 eV, 108% of their mean size (0.17 eV without RPBE)", "signs": "agree"}, "rates": {"about": "By transition-state theory, at kT/h over the highest in free energy of the top and the two sides, with no tunnelling, diffusion or count of equivalent paths. Where two fragments meet, a constant is per site, and is to be multiplied by both coverages. The adsorbate's atoms vibrate harmonically on a rigid slab, with imaginary modes and those under 50 cm⁻¹ raised to that, which understates the entropy of what is loosely bound.", "°C": [200, 300, 400], "forward": {"rev-vdW-DF2_zero_point_change_to_the_top_eV": -0.14, "rev-vdW-DF2_prefactor_over_the_top_at_300_°C_per_s": "1.1e+12", "log10_rate_constant_per_s": {"rev-vdW-DF2": [11.1, 11.3, 11.4], "r²SCAN+rVV10": [11.7, 11.8, 11.8], "optB88-vdW": [10.3, 10.6, 10.9], "RPBE": [8.5, 9.2, 9.7], "range": [3.2, 2.6, 2.1], "range_without_RPBE": [1.4, 1.2, 0.9]}}, "backward": {"rev-vdW-DF2_zero_point_change_to_the_top_eV": 0.01, "rev-vdW-DF2_prefactor_over_the_top_at_300_°C_per_s": "4.2e+12", "log10_rate_constant_per_s": {"rev-vdW-DF2": [5.4, 6.7, 7.6], "r²SCAN+rVV10": [4.7, 6.1, 7.1], "optB88-vdW": [5.2, 6.5, 7.4], "RPBE": [6.1, 7.2, 8.0], "range": [1.4, 1.1, 0.9], "range_without_RPBE": [0.7, 0.6, 0.5]}}}, "in_rev-vdW-DF2": {"apart": {"(EtCp)*": "C to 1 Rh (×5)", "cyclo[C(CHCH3)CHCHCHCH]*": "C to 1 Rh (×6)", "H*": "H to 2 Rh"}, "along_the_path": {"before": {"eV_against_the_top_on_the_structures_mesh": -0.03, "parting_C5–H7_Å": 1.2, "bonded": "C to 1 Rh (×6); H to 1 Rh"}, "top": {"eV_against_the_top_on_the_structures_mesh": 0.0, "parting_C5–H7_Å": 1.39, "bonded": "C to 1 Rh (×6); H to 1 Rh"}, "after": {"eV_against_the_top_on_the_structures_mesh": -0.49, "parting_C5–H7_Å": 2.56, "bonded": "C to 1 Rh (×6); H to 3 Rh"}}, "at_the_top": {"bonds_to_the_slab_Å": {"C5–Rh(s)": [2.28], "H7–Rh(s)": [1.74], "C8–Rh(s)": [2.17], "C9–Rh(s)": [2.12], "C11–Rh(s)": [2.19], "C13–Rh(s)": [2.24], "C15–Rh(s)": [2.14]}, "own_bonds_Å": {"C1–C5": 1.52, "C5–H7": 1.39, "C5–C8": 1.46, "C8–C9": 1.48, "C9–C11": 1.47, "C11–C13": 1.44, "C8–C15": 1.48, "C13–C15": 1.47}, "bader_charge_e": -0.13, "bader_charges_e": {"C1": 0.03, "C5": -0.04, "C8": -0.07, "C9": -0.09, "C11": -0.09, "C13": -0.09, "C15": -0.09}, "work_function_eV": {"clean": 5.37, "with_it": 4.3}, "d_band_centre_of_the_bonded_atoms_when_clean_eV": -1.69, "largest_move_of_a_slab_atom_Å": 0.19, "wavenumbers_cm-1": "506i 69 96 114 189 215 222 315 345 374 404 451 574 587 601 683 754 763 766 794 857 874 951 957 967 1020 1031 1047 1120 1169 1190 1235 1291 1313 1341 1358 1373 1425 1435 1566 2922 2967 2988 3009 3010 3033 3088 3101", "structure_Å": "C1 0.00 0.00 3.14; H2 0.30 -0.20 4.18; H3 -0.88 0.66 3.15; H4 0.82 0.54 2.64; C5 -0.32 -1.31 2.44; H6 -1.16 -1.85 2.90; H7 -1.15 -0.94 1.38; C8 0.76 -2.22 2.07; C9 0.59 -3.69 2.06; H10 -0.25 -4.13 2.62; C11 1.93 -4.27 2.15; H12 2.12 -5.27 2.54; C13 2.90 -3.21 2.15; H14 3.92 -3.30 2.50; C15 2.21 -1.91 2.07; H16 2.59 -1.04 2.62; Rh(s) 0.02 -1.42 0.19; Rh(s) 0.04 -4.15 0.06; Rh(s) 2.76 -4.16 0.12; Rh(s) 2.74 -1.43 0.06"}}, "run_times": ["a search for a fragment's poses with the learned potential PET-MAD (96 atoms): 630 s on 16 vCPUs (AMD EPYC).", "a search for a step's saddles with the learned potential PET-MAD (96 atoms): 708 s on 16 vCPUs (AMD EPYC).", "rev-vdW-DF2 search for a saddle and its ends in our DFT code, with the learned potential PET-MAD choosing the steps (96 atoms): 855 s on 16 vCPUs (Intel Xeon).", "rev-vdW-DF2 relaxation of a slab in our DFT code (80 atoms): 67 s on 16 vCPUs (Intel Xeon).", "rev-vdW-DF2 single point on a slab in our DFT code, with a search for lower electronic states, 3 runs (80 to 96 atoms): 36 to 1,194 s each on 16 vCPUs (AMD EPYC, Intel Xeon).", "r²SCAN+rVV10 single point on a slab in our DFT code, with a search for lower electronic states, 2 runs (80 to 96 atoms): 157 to 323 s each on 16 vCPUs (AMD EPYC, Intel Xeon).", "optB88-vdW single point on a slab in our DFT code, with a search for lower electronic states, 2 runs (80 to 96 atoms): 123 to 129 s each on 16 vCPUs (Intel Xeon).", "RPBE single point on a slab in our DFT code, with a search for lower electronic states, 2 runs (80 to 96 atoms): 59 to 153 s each on 16 vCPUs (AMD EPYC, Intel Xeon).", "searches for saddles and their ends with a learned potential, and not DFT (96 atoms): 10 s on one shared H100.", "rev-vdW-DF2 force constants of an adsorbate by finite differences in our DFT code, 3 runs (96 atoms): 584 to 829 s each on 16 vCPUs (AMD EPYC, Intel Xeon)."]}